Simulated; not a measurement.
{"formula": "CrOCl", "space_group": "Pmmn", "property": "the elastic constants, and the bulk, shear and Young's moduli, in a hybrid", "method": {"name": "small strains in a hybrid, starting from the crystal as relaxed in B3LYP", "program": "dft", "run_in": "B3LYP", "as_run": ["The DFT code strained the relaxed crystal in B3LYP. Its stresses aren't corrected for its coarse k-mesh, since we make no such correction for a magnetic insulator."], "by_quantity": ["elastic constant C₁₁, elastic constant C₁₂, elastic constant C₁₃, elastic constant C₃₃, elastic constant C₄₄, elastic constant C₆₆: B3LYP; from a calculation that gave no moduli"], "in_general": "The crystal is strained slightly along each independent direction, in the hybrid that relaxed it and its own magnetic order. Each cell's atoms are relaxed on a coarse k-mesh, and r²SCAN's change of stress on a fine one corrects for that, except in a magnetic or correlated insulator, or where a strain nearly closes r²SCAN's gap. The moduli are Hill's means at 0 K. The DFT code relaxes the crystal and each strained cell's atoms, and gives the stresses. Our own scripts combine them and fit the constants."}, "notes": ["The DFT code strained the relaxed crystal in B3LYP. Its stresses aren't corrected for its coarse k-mesh, since we make no such correction for a magnetic insulator."], "caution": "Some of these results are doubtful; see the notes after them.", "structure": {"origin_choice": 2, "cell": {"a": 3.229, "b": 3.888, "c": 11.71}, "sites": [["Cr", "2a", 0.25, 0.25, 0.0722], ["O", "2b", 0.25, 0.75, 0.0344], ["Cl", "2b", 0.25, 0.75, 0.7821]], "relaxed_in": "B3LYP", "starting_structure": "a calculated one from the Materials Project"}, "values": {"bulk_modulus_in_GPa": null, "shear_modulus_in_GPa": null, "Young's_modulus_in_GPa": null}, "notes_on_the_results": {"notes": ["Elastic constants in GPa (atoms relaxed under strains of about 1%, x along a and y in the plane of a and b): C₁₁ = 123, C₁₂ = 21.8, C₁₃ = −0.1, C₂₂ = 157, C₂₃ = 0.3, C₃₃ = 0.3, C₄₄ = −0.1, C₅₅ = 0.2, C₆₆ = 42.3.", "No moduli are given, since the strain ε₄ costs too little to tell whether the crystal is mechanically stable."], "on_the_method": {"caveats": ["Its layers, chains or molecules are all but unbound in this functional, so its volume probably depends on where the relaxation stopped."]}}, "run_times": {"this_calculation": ["B3LYP relaxation in a fixed cell for the elastic constants, 7 runs (6 atoms, 36 k-points, spin-polarised): from 12 s (1 step) to 30 s (5 steps) on 16 vCPUs (AMD EPYC), summing to 2.4 min."]}}